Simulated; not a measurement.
{"formula": "Ba3CaSb2O9", "space_group": "C2/c", "property": "shifts of the vibrations at Γ with pressure", "method": {"name": "harmonic modes at Γ, from force constants by perturbation theory in r²SCAN, in cells with 2% less and more volume, with the shape and atoms relaxed", "program": "The DFT code, with our own scripts for the modes and their slopes", "known_error": "In our tests on 14 insulators without moments, half of 62 measured slopes, all under 10 cm⁻¹ per GPa, were met within 0.4, and nine in ten within 1.1."}, "notes": ["A Grüneisen parameter is −d ln ν/d ln V, and a slope is that times the frequency over the bulk modulus, both at zero pressure and 0 K.", "Under 50 cm⁻¹ neither a Grüneisen parameter nor a slope counts as a value, since a small error in the forces can change them much.", "In our tests, two codes' Grüneisen parameters differed by up to 0.15 for lines above 170 cm⁻¹, and mostly by up to 0.4 for those from 90 to 150, and none under 90 was compared. For a line near 90 cm⁻¹ that pressure softens fast, they were −5.9 and −4.4.", "Polar modes are taken at their transverse frequencies.", "The cell's angles change too, so the axes' changes needn't add up to the volume's.", "The values leave out spin–orbit coupling.", "The remaining notes are on the crystal's structure and ground state.", "The gap in r²SCAN is typically 20 to 30% too narrow, by our tests."], "caution": "Some of these results are doubtful; see the notes after them.", "structure": {"cell": {"a": 6.023, "b": 10.402, "c": 14.898, "beta": 92.04}, "sites": [["Ba", "4e", 0, 0.0066, 0.25], ["Ba", "8f", 0.0094, 0.3331, 0.5917], ["Ca", "4a", 0, 0, 0], ["Sb", "8f", 0.0201, 0.3339, 0.1544], ["O", "4e", 0, 0.4803, 0.25], ["O", "8f", 0.0448, 0.1729, 0.0914], ["O", "8f", 0.1939, 0.4111, 0.4285], ["O", "8f", 0.2165, 0.2624, 0.2632], ["O", "8f", 0.2217, 0.0888, 0.8964]], "relaxed_in": "r²SCAN", "starting_structure": "a measured one from the Crystallography Open Database"}, "values": {"highest_mode_slope_cm-1_per_GPa": 9.1, "highest_mode_gruneisen_parameter": 1.21, "least_gruneisen_parameter_of_modes_from_50_cm-1": 0.33, "modes": [{"frequency_cm-1": 13, "symmetry": "Bg", "allowed_in": "Raman", "gruneisen_parameter": null, "slope_cm-1_per_GPa": null, "kinetic_energy_and_motion": "O 90%; turns Sb₂O₉ groups"}, {"frequency_cm-1": 31, "symmetry": "Bg", "allowed_in": "Raman", "gruneisen_parameter": null, "slope_cm-1_per_GPa": null, "kinetic_energy_and_motion": "O 53%, Ba 36%; turns Sb₂O₉ groups"}, {"frequency_cm-1": 41, "symmetry": "Bu", "allowed_in": "infrared", "gruneisen_parameter": null, "slope_cm-1_per_GPa": null, "kinetic_energy_and_motion": "Ba 43%, O 29%, Sb 22%"}, {"frequency_cm-1": 48, "symmetry": "Au", "allowed_in": "infrared", "gruneisen_parameter": null, "slope_cm-1_per_GPa": null, "kinetic_energy_and_motion": "Ba 52%, O 22%, Sb 20%"}, {"frequency_cm-1": 54, "symmetry": "Ag", "allowed_in": "Raman", "gruneisen_parameter": 1.0, "slope_cm-1_per_GPa": 0.5, "kinetic_energy_and_motion": "Ba 65%, Sb 20%, O 15%"}, {"frequency_cm-1": 56, "symmetry": "Bg", "allowed_in": "Raman", "gruneisen_parameter": 1.7, "slope_cm-1_per_GPa": 0.9, "kinetic_energy_and_motion": "Ba 73%, Sb 15%"}, {"frequency_cm-1": 70, "symmetry": "Bu", "allowed_in": "infrared", "gruneisen_parameter": 2.6, "slope_cm-1_per_GPa": 1.8, "kinetic_energy_and_motion": "Ba 92%"}, {"frequency_cm-1": 75, "symmetry": "Ag", "allowed_in": "Raman", "gruneisen_parameter": 2.0, "slope_cm-1_per_GPa": 1.5, "kinetic_energy_and_motion": "Ba 88%"}, {"frequency_cm-1": 77, "symmetry": "Bg", "allowed_in": "Raman", "gruneisen_parameter": 1.7, "slope_cm-1_per_GPa": 1.3, "kinetic_energy_and_motion": "Ba 82%"}, {"frequency_cm-1": 78, "symmetry": "Bu", "allowed_in": "infrared", "gruneisen_parameter": 2.9, "slope_cm-1_per_GPa": 2.2, "kinetic_energy_and_motion": "O 84%; turns Sb₂O₉ groups"}, {"frequency_cm-1": 82, "symmetry": "Bu", "allowed_in": "infrared", "gruneisen_parameter": 3.4, "slope_cm-1_per_GPa": 2.7, "kinetic_energy_and_motion": "Ba 55%, O 25%, Sb 19%"}, {"frequency_cm-1": 84, "symmetry": "Bg", "allowed_in": "Raman", "gruneisen_parameter": 3.8, "slope_cm-1_per_GPa": 3.1, "kinetic_energy_and_motion": "Ba 80%, O 18%"}, {"frequency_cm-1": 85, "symmetry": "Ag", "allowed_in": "Raman", "gruneisen_parameter": 2.6, "slope_cm-1_per_GPa": 2.2, "kinetic_energy_and_motion": "Ba 79%"}, {"frequency_cm-1": 87, "symmetry": "Au", "allowed_in": "infrared", "gruneisen_parameter": 2.5, "slope_cm-1_per_GPa": 2.1, "kinetic_energy_and_motion": "Ba 89%"}, {"frequency_cm-1": 88, "symmetry": "Au", "allowed_in": "infrared", "gruneisen_parameter": 2.7, "slope_cm-1_per_GPa": 2.3, "kinetic_energy_and_motion": "Ba 90%"}, {"frequency_cm-1": 88, "symmetry": "Bu", "allowed_in": "infrared", "gruneisen_parameter": 3.4, "slope_cm-1_per_GPa": 3.0, "kinetic_energy_and_motion": "Ba 67%, O 24%"}, {"frequency_cm-1": 89, "symmetry": "Bg", "allowed_in": "Raman", "gruneisen_parameter": 2.2, "slope_cm-1_per_GPa": 1.9, "kinetic_energy_and_motion": "Ba 90%"}, {"frequency_cm-1": 91, "symmetry": "Ag", "allowed_in": "Raman", "gruneisen_parameter": 2.7, "slope_cm-1_per_GPa": 2.4, "kinetic_energy_and_motion": "Ba 84%"}, {"frequency_cm-1": 106, "symmetry": "Au", "allowed_in": "infrared", "gruneisen_parameter": 3.1, "slope_cm-1_per_GPa": 3.2, "kinetic_energy_and_motion": "Ba 60%, O 20%, Sb 18%"}, {"frequency_cm-1": 106, "symmetry": "Ag", "allowed_in": "Raman", "gruneisen_parameter": 1.3, "slope_cm-1_per_GPa": 1.4, "kinetic_energy_and_motion": "O 47%, Ba 45%"}, {"frequency_cm-1": 109, "symmetry": "Bu", "allowed_in": "infrared", "gruneisen_parameter": 2.4, "slope_cm-1_per_GPa": 2.6, "kinetic_energy_and_motion": "Ba 60%, O 25%"}, {"frequency_cm-1": 111, "symmetry": "Bg", "allowed_in": "Raman", "gruneisen_parameter": 2.2, "slope_cm-1_per_GPa": 2.4, "kinetic_energy_and_motion": "Ba 70%, O 18%"}, {"frequency_cm-1": 115, "symmetry": "Au", "allowed_in": "infrared", "gruneisen_parameter": 2.3, "slope_cm-1_per_GPa": 2.6, "kinetic_energy_and_motion": "Ba 46%, O 33%, Sb 19%"}, {"frequency_cm-1": 117, "symmetry": "Ag", "allowed_in": "Raman", "gruneisen_parameter": 1.5, "slope_cm-1_per_GPa": 1.8, "kinetic_energy_and_motion": "O 65%, Sb 25%"}, {"frequency_cm-1": 118, "symmetry": "Bg", "allowed_in": "Raman", "gruneisen_parameter": 1.7, "slope_cm-1_per_GPa": 1.9, "kinetic_energy_and_motion": "Sb 53%, O 25%, Ba 22%; shifts Sb₂O₉ groups"}, {"frequency_cm-1": 125, "symmetry": "Bu", "allowed_in": "infrared", "gruneisen_parameter": 2.0, "slope_cm-1_per_GPa": 2.5, "kinetic_energy_and_motion": "Ba 57%, Sb 22%, O 19%"}, {"frequency_cm-1": 136, "symmetry": "Ag", "allowed_in": "Raman", "gruneisen_parameter": 1.1, "slope_cm-1_per_GPa": 1.4, "kinetic_energy_and_motion": "O 63%, Ba 21%, Sb 16%"}, {"frequency_cm-1": 143, "symmetry": "Bg", "allowed_in": "Raman", "gruneisen_parameter": 1.8, "slope_cm-1_per_GPa": 2.5, "kinetic_energy_and_motion": "Sb 46%, Ba 29%, O 25%; shifts Sb₂O₉ groups"}, {"frequency_cm-1": 148, "symmetry": "Au", "allowed_in": "infrared", "gruneisen_parameter": 0.5, "slope_cm-1_per_GPa": 0.7, "kinetic_energy_and_motion": "O 90%; bends Sb₂O₉ groups"}, {"frequency_cm-1": 162, "symmetry": "Ag", "allowed_in": "Raman", "gruneisen_parameter": 0.7, "slope_cm-1_per_GPa": 1.1, "kinetic_energy_and_motion": "O 83%; bends Sb₂O₉ groups"}, {"frequency_cm-1": 176, "symmetry": "Au", "allowed_in": "infrared", "gruneisen_parameter": 0.43, "slope_cm-1_per_GPa": 0.7, "kinetic_energy_and_motion": "O 92%; bends Sb₂O₉ groups"}, {"frequency_cm-1": 197, "symmetry": "Bu", "allowed_in": "infrared", "gruneisen_parameter": 0.4, "slope_cm-1_per_GPa": 0.8, "kinetic_energy_and_motion": "O 71%, Sb 20%; bends Sb₂O₉ groups"}, {"frequency_cm-1": 202, "symmetry": "Bg", "allowed_in": "Raman", "gruneisen_parameter": 0.47, "slope_cm-1_per_GPa": 0.9, "kinetic_energy_and_motion": "O 70%, Sb 26%; bends Sb₂O₉ groups"}, {"frequency_cm-1": 212, "symmetry": "Bg", "allowed_in": "Raman", "gruneisen_parameter": 0.99, "slope_cm-1_per_GPa": 2.1, "kinetic_energy_and_motion": "O 55%, Sb 42%; bends Sb₂O₉ groups"}, {"frequency_cm-1": 212, "symmetry": "Bu", "allowed_in": "infrared", "gruneisen_parameter": 0.58, "slope_cm-1_per_GPa": 1.2, "kinetic_energy_and_motion": "O 66%, Sb 20%; bends Sb₂O₉ groups"}, {"frequency_cm-1": 215, "symmetry": "Au", "allowed_in": "infrared", "gruneisen_parameter": 1.23, "slope_cm-1_per_GPa": 2.6, "kinetic_energy_and_motion": "Sb 35%, O 34%, Ca 29%; bends Sb₂O₉ groups"}, {"frequency_cm-1": 216, "symmetry": "Ag", "allowed_in": "Raman", "gruneisen_parameter": 0.76, "slope_cm-1_per_GPa": 1.6, "kinetic_energy_and_motion": "Sb 55%, O 44%; bends Sb₂O₉ groups"}, {"frequency_cm-1": 217, "symmetry": "Bg", "allowed_in": "Raman", "gruneisen_parameter": 1.35, "slope_cm-1_per_GPa": 2.9, "kinetic_energy_and_motion": "O 92%; bends Sb₂O₉ groups"}, {"frequency_cm-1": 220, "symmetry": "Bu", "allowed_in": "infrared", "gruneisen_parameter": 1.25, "slope_cm-1_per_GPa": 2.7, "kinetic_energy_and_motion": "O 99%; bends Sb₂O₉ groups"}, {"frequency_cm-1": 222, "symmetry": "Au", "allowed_in": "infrared", "gruneisen_parameter": 0.42, "slope_cm-1_per_GPa": 0.9, "kinetic_energy_and_motion": "O 48%, Ca 27%, Sb 23%; bends Sb₂O₉ groups"}, {"frequency_cm-1": 261, "symmetry": "Bu", "allowed_in": "infrared", "gruneisen_parameter": 1.87, "slope_cm-1_per_GPa": 4.8, "kinetic_energy_and_motion": "Ca 77%, O 18%"}, {"frequency_cm-1": 266, "symmetry": "Au", "allowed_in": "infrared", "gruneisen_parameter": 1.58, "slope_cm-1_per_GPa": 4.1, "kinetic_energy_and_motion": "Ca 80%, O 15%"}, {"frequency_cm-1": 267, "symmetry": "Bu", "allowed_in": "infrared", "gruneisen_parameter": 0.88, "slope_cm-1_per_GPa": 2.3, "kinetic_energy_and_motion": "O 61%, Ca 32%; bends Sb₂O₉ groups"}, {"frequency_cm-1": 274, "symmetry": "Au", "allowed_in": "infrared", "gruneisen_parameter": 1.58, "slope_cm-1_per_GPa": 4.2, "kinetic_energy_and_motion": "Ca 63%, O 26%"}, {"frequency_cm-1": 279, "symmetry": "Bu", "allowed_in": "infrared", "gruneisen_parameter": 1.49, "slope_cm-1_per_GPa": 4.1, "kinetic_energy_and_motion": "Ca 65%, O 28%"}, {"frequency_cm-1": 280, "symmetry": "Ag", "allowed_in": "Raman", "gruneisen_parameter": 0.83, "slope_cm-1_per_GPa": 2.3, "kinetic_energy_and_motion": "Sb 64%, O 35%; bends Sb₂O₉ groups"}, {"frequency_cm-1": 285, "symmetry": "Au", "allowed_in": "infrared", "gruneisen_parameter": 0.97, "slope_cm-1_per_GPa": 2.7, "kinetic_energy_and_motion": "O 70%, Ca 18%; bends Sb₂O₉ groups"}, {"frequency_cm-1": 287, "symmetry": "Bu", "allowed_in": "infrared", "gruneisen_parameter": 1.65, "slope_cm-1_per_GPa": 4.6, "kinetic_energy_and_motion": "Ca 57%, O 34%"}, {"frequency_cm-1": 301, "symmetry": "Bg", "allowed_in": "Raman", "gruneisen_parameter": 0.53, "slope_cm-1_per_GPa": 1.6, "kinetic_energy_and_motion": "O 98%; bends Sb₂O₉ groups"}, {"frequency_cm-1": 302, "symmetry": "Au", "allowed_in": "infrared", "gruneisen_parameter": 0.67, "slope_cm-1_per_GPa": 2.0, "kinetic_energy_and_motion": "O 90%; bends Sb₂O₉ groups"}, {"frequency_cm-1": 308, "symmetry": "Bu", "allowed_in": "infrared", "gruneisen_parameter": 0.76, "slope_cm-1_per_GPa": 2.3, "kinetic_energy_and_motion": "O 72%, Ca 18%; bends Sb₂O₉ groups"}, {"frequency_cm-1": 309, "symmetry": "Ag", "allowed_in": "Raman", "gruneisen_parameter": 0.43, "slope_cm-1_per_GPa": 1.3, "kinetic_energy_and_motion": "O 94%; bends Sb₂O₉ groups"}, {"frequency_cm-1": 312, "symmetry": "Ag", "allowed_in": "Raman", "gruneisen_parameter": 0.61, "slope_cm-1_per_GPa": 1.9, "kinetic_energy_and_motion": "O 92%; bends Sb₂O₉ groups"}, {"frequency_cm-1": 317, "symmetry": "Bu", "allowed_in": "infrared", "gruneisen_parameter": 0.54, "slope_cm-1_per_GPa": 1.7, "kinetic_energy_and_motion": "O 72%, Sb 22%; bends Sb₂O₉ groups"}, {"frequency_cm-1": 319, "symmetry": "Bg", "allowed_in": "Raman", "gruneisen_parameter": 0.45, "slope_cm-1_per_GPa": 1.4, "kinetic_energy_and_motion": "O 95%; bends Sb₂O₉ groups"}, {"frequency_cm-1": 329, "symmetry": "Au", "allowed_in": "infrared", "gruneisen_parameter": 1.31, "slope_cm-1_per_GPa": 4.2, "kinetic_energy_and_motion": "Sb 51%, Ca 43%"}, {"frequency_cm-1": 374, "symmetry": "Bg", "allowed_in": "Raman", "gruneisen_parameter": 0.33, "slope_cm-1_per_GPa": 1.2, "kinetic_energy_and_motion": "O 83%, Sb 16%; bends Sb₂O₉ groups"}, {"frequency_cm-1": 378, "symmetry": "Ag", "allowed_in": "Raman", "gruneisen_parameter": 0.39, "slope_cm-1_per_GPa": 1.4, "kinetic_energy_and_motion": "O 75%, Sb 24%; bends Sb₂O₉ groups"}, {"frequency_cm-1": 381, "symmetry": "Au", "allowed_in": "infrared", "gruneisen_parameter": 0.5, "slope_cm-1_per_GPa": 1.9, "kinetic_energy_and_motion": "O 70%, Sb 26%; bends Sb₂O₉ groups"}, {"frequency_cm-1": 386, "symmetry": "Bu", "allowed_in": "infrared", "gruneisen_parameter": 0.52, "slope_cm-1_per_GPa": 2.0, "kinetic_energy_and_motion": "O 74%, Sb 22%; bends Sb₂O₉ groups"}, {"frequency_cm-1": 394, "symmetry": "Bg", "allowed_in": "Raman", "gruneisen_parameter": 0.53, "slope_cm-1_per_GPa": 2.0, "kinetic_energy_and_motion": "O 91%; bends Sb₂O₉ groups"}, {"frequency_cm-1": 400, "symmetry": "Ag", "allowed_in": "Raman", "gruneisen_parameter": 0.51, "slope_cm-1_per_GPa": 2.0, "kinetic_energy_and_motion": "O 86%; bends Sb₂O₉ groups"}, {"frequency_cm-1": 407, "symmetry": "Bu", "allowed_in": "infrared", "gruneisen_parameter": 0.82, "slope_cm-1_per_GPa": 3.3, "kinetic_energy_and_motion": "O 97%; stretches Sb–O antisymmetrically"}, {"frequency_cm-1": 409, "symmetry": "Bg", "allowed_in": "Raman", "gruneisen_parameter": 0.8, "slope_cm-1_per_GPa": 3.2, "kinetic_energy_and_motion": "O 98%; stretches Sb–O antisymmetrically"}, {"frequency_cm-1": 410, "symmetry": "Au", "allowed_in": "infrared", "gruneisen_parameter": 0.7, "slope_cm-1_per_GPa": 2.8, "kinetic_energy_and_motion": "O 92%; bends Sb₂O₉ groups"}, {"frequency_cm-1": 434, "symmetry": "Ag", "allowed_in": "Raman", "gruneisen_parameter": 0.76, "slope_cm-1_per_GPa": 3.2, "kinetic_energy_and_motion": "O 94%; stretches Sb–O antisymmetrically"}, {"frequency_cm-1": 438, "symmetry": "Au", "allowed_in": "infrared", "gruneisen_parameter": 0.66, "slope_cm-1_per_GPa": 2.8, "kinetic_energy_and_motion": "O 91%; bends Sb₂O₉ groups"}, {"frequency_cm-1": 473, "symmetry": "Ag", "allowed_in": "Raman", "gruneisen_parameter": 0.48, "slope_cm-1_per_GPa": 2.2, "kinetic_energy_and_motion": "O 95%; stretches Sb–O"}, {"frequency_cm-1": 473, "symmetry": "Au", "allowed_in": "infrared", "gruneisen_parameter": 0.48, "slope_cm-1_per_GPa": 2.2, "kinetic_energy_and_motion": "O 95%; stretches Sb–O"}, {"frequency_cm-1": 475, "symmetry": "Bu", "allowed_in": "infrared", "gruneisen_parameter": 0.7, "slope_cm-1_per_GPa": 3.3, "kinetic_energy_and_motion": "O 95%; stretches Sb–O"}, {"frequency_cm-1": 483, "symmetry": "Bg", "allowed_in": "Raman", "gruneisen_parameter": 0.56, "slope_cm-1_per_GPa": 2.7, "kinetic_energy_and_motion": "O 94%; stretches Sb–O"}, {"frequency_cm-1": 511, "symmetry": "Bu", "allowed_in": "infrared", "gruneisen_parameter": 0.66, "slope_cm-1_per_GPa": 3.3, "kinetic_energy_and_motion": "O 89%; stretches Sb–O"}, {"frequency_cm-1": 572, "symmetry": "Bg", "allowed_in": "Raman", "gruneisen_parameter": 0.68, "slope_cm-1_per_GPa": 3.8, "kinetic_energy_and_motion": "O 87%; stretches Sb–O"}, {"frequency_cm-1": 598, "symmetry": "Ag", "allowed_in": "Raman", "gruneisen_parameter": 0.4, "slope_cm-1_per_GPa": 2.4, "kinetic_energy_and_motion": "O 98%; stretches Sb–O symmetrically"}, {"frequency_cm-1": 599, "symmetry": "Au", "allowed_in": "infrared", "gruneisen_parameter": 0.4, "slope_cm-1_per_GPa": 2.4, "kinetic_energy_and_motion": "O 98%; stretches Sb–O symmetrically"}, {"frequency_cm-1": 662, "symmetry": "Bg", "allowed_in": "Raman", "gruneisen_parameter": 1.51, "slope_cm-1_per_GPa": 9.8, "kinetic_energy_and_motion": "O 92%; stretches Sb–O antisymmetrically"}, {"frequency_cm-1": 664, "symmetry": "Ag", "allowed_in": "Raman", "gruneisen_parameter": 1.46, "slope_cm-1_per_GPa": 9.5, "kinetic_energy_and_motion": "O 92%; stretches Sb–O antisymmetrically"}, {"frequency_cm-1": 665, "symmetry": "Ag", "allowed_in": "Raman", "gruneisen_parameter": 1.51, "slope_cm-1_per_GPa": 9.8, "kinetic_energy_and_motion": "O 92%; stretches Sb–O antisymmetrically"}, {"frequency_cm-1": 666, "symmetry": "Bg", "allowed_in": "Raman", "gruneisen_parameter": 1.47, "slope_cm-1_per_GPa": 9.6, "kinetic_energy_and_motion": "O 92%; stretches Sb–O antisymmetrically"}, {"frequency_cm-1": 666, "symmetry": "Bu", "allowed_in": "infrared", "gruneisen_parameter": 1.49, "slope_cm-1_per_GPa": 9.8, "kinetic_energy_and_motion": "O 92%; stretches Sb–O antisymmetrically"}, {"frequency_cm-1": 668, "symmetry": "Au", "allowed_in": "infrared", "gruneisen_parameter": 1.47, "slope_cm-1_per_GPa": 9.6, "kinetic_energy_and_motion": "O 92%; stretches Sb–O antisymmetrically"}, {"frequency_cm-1": 668, "symmetry": "Bu", "allowed_in": "infrared", "gruneisen_parameter": 1.46, "slope_cm-1_per_GPa": 9.6, "kinetic_energy_and_motion": "O 92%; stretches Sb–O antisymmetrically"}, {"frequency_cm-1": 669, "symmetry": "Au", "allowed_in": "infrared", "gruneisen_parameter": 1.47, "slope_cm-1_per_GPa": 9.7, "kinetic_energy_and_motion": "O 92%; stretches Sb–O antisymmetrically"}, {"frequency_cm-1": 721, "symmetry": "Bu", "allowed_in": "infrared", "gruneisen_parameter": 1.32, "slope_cm-1_per_GPa": 9.3, "kinetic_energy_and_motion": "O 97%; stretches Sb–O symmetrically"}, {"frequency_cm-1": 758, "symmetry": "Au", "allowed_in": "infrared", "gruneisen_parameter": 1.26, "slope_cm-1_per_GPa": 9.3, "kinetic_energy_and_motion": "O 92%; stretches Sb–O symmetrically"}, {"frequency_cm-1": 759, "symmetry": "Bg", "allowed_in": "Raman", "gruneisen_parameter": 1.23, "slope_cm-1_per_GPa": 9.1, "kinetic_energy_and_motion": "O 95%; stretches Sb–O symmetrically"}, {"frequency_cm-1": 765, "symmetry": "Ag", "allowed_in": "Raman", "gruneisen_parameter": 1.21, "slope_cm-1_per_GPa": 9.1, "kinetic_energy_and_motion": "O 95%; stretches Sb–O symmetrically"}], "bulk_modulus_GPa": 102, "percent_change_of_axes_for_1_percent_of_volume": {"a": 0.39, "b": 0.35, "c": 0.26}}, "ground_state": {"method": "r²SCAN", "program": "dft", "energy_above_hull_meV_per_atom": 0, "magnetic_order": "none"}, "notes_on_the_results": {"notes": ["The lowest frequency is too near zero to tell whether the crystal would distort, since for such a vibration a real one under 20 cm⁻¹ can't be told from an imaginary one.", "In its harmonic spectrum, by frozen waves, a mode at Γ or on the zone's boundary is too soft, beside the calculation's noise, to be sure of its frequency or that it's real."]}, "run_times": {"this_property": ["r²SCAN relaxation in a fixed cell, 7 runs (30 atoms, 96 k-points): from 31 s (3 steps) to 2.3 min (5 steps) on 16 vCPUs (AMD EPYC), summing to 6.8 min.", "r²SCAN DFPT Γ-point phonons with their ground state, 3 runs (30 atoms, 24 k-points): 55 to 67 s each on 16 vCPUs (AMD EPYC), summing to 3.1 min.", "Together these used 2.7 vCPU-hours."]}}